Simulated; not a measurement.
{"formula": "BaAl2Ge2O8", "space_group": "C2/c", "property": "point defect", "of": {"defect": "interstitial H"}, "method": {"name": "HSE06 supercell at one k-point, with the atoms held where r²SCAN left them after a search in PBEsol, and corrected for its size", "program": "VASP 6.6.1, with our DFT code for the band gap and the permittivities, and pydefect 0.10.1 for the correction", "known_error": "Hydrogen's levels were 0.09 eV from measured ones on average in eight semiconductors, though in wide gaps it came out deep where a shallow state is also seen."}, "notes": ["Charges from +1 to −1 were calculated, in a supercell of 104 atoms whose images lie 12.1 Å apart. There, at one mean-value k-point, away from Γ, VASP relaxed eleven defect structures with PBEsol, and then, with r²SCAN, the best at each charge that the defect held. A relaxation stops, often at its first step in the second functional, once it is predicted to gain under 4 meV more in the first or 8 meV in the second, and that gain is counted. One that runs out of steps may have up to 50 meV left. The size correction (after Kumagai and Oba) uses a static permittivity of 6.1 to 9.1 by axis.", "Only its likeliest places were calculated, so a lower one may have been missed. Only the nearest neighbours are listed, so longer bonds may be left out.", "The remaining notes are on the crystal's structure and ground state.", "A real form can lie above another if it is made at high pressure or temperature. DFT can also misrank two forms, as r²SCAN puts rutile above anatase, and hcp Co above bcc.", "The gap in r²SCAN is typically 20 to 30% too narrow, by our tests."], "caution": "Some of these results are doubtful; see the notes after them.", "structure": {"cell": {"a": 13.64, "b": 13.405, "c": 8.829, "beta": 100.95}, "sites": [["Ba", "8f", 0.1843, 0.2497, 0.2112], ["Al", "8f", 0.0769, 0.1308, 0.5255], ["Al", "8f", 0.1367, 0.4305, 0.8914], ["Ge", "8f", 0.0769, 0.3677, 0.5228], ["Ge", "8f", 0.1389, 0.0693, 0.8946], ["O", "8f", 0.0518, 0.3742, 0.9916], ["O", "8f", 0.0524, 0.1238, 0.9919], ["O", "8f", 0.1053, 0.2489, 0.4606], ["O", "8f", 0.1226, 0.4408, 0.3889], ["O", "8f", 0.1267, 0.059, 0.3921], ["O", "8f", 0.142, 0.1192, 0.7142], ["O", "8f", 0.1425, 0.3809, 0.7107], ["O", "8f", 0.249, 0.3826, 0.9987]], "relaxed_in": "r²SCAN", "starting_structure": "a measured one from the Crystallography Open Database"}, "values": {"host_band_gap_eV": 5.93, "stable_charges": [1, -1], "transition_levels": [{"charges": "+1/-1", "above_valence_band_eV": 4.36, "below_conduction_band_eV": 1.57}]}, "ground_state": {"method": "r²SCAN", "program": "our DFT code", "energy_above_hull_meV_per_atom": 8, "magnetic_order": "none"}, "notes_on_the_results": {"notes": ["VASP then ran HSE06 on three of the defect's structures and on the perfect cell, with the atoms held. Those are the states that were stable in r²SCAN or might become so, and the hybrid hasn't tested any other charge. The valence-band top is the perfect cell's highest level, moved by r²SCAN's step from its k-point to the true top, and the gap of 5.9 eV is HSE06's by our DFT code.", "As the Fermi level rises through the gap, the defect's charge goes from +1 to −1. (+1/−1) lies 4.36 eV above the valence-band top and 1.57 eV below the conduction-band bottom. It takes more than one electron at once (negative U), and there the charge 0 lies 0.57 eV higher.", "Counting from the valence-band top, the study from r²SCAN's energies, in the same gap, has (+1/−1) at 4.26 eV.", "At a charge of +1, it has 1 O at 1.02 Å. At a charge of −1, it has 2 Ge at 1.83 Å.", "HSE06 often makes so wide a gap too narrow, by a few tenths of an eV or, in the widest, by over 2 eV, so levels may lie further from one edge or both than is given, and one just inside the true gap may be missed.", "The remaining notes are on the crystal's structure and ground state.", "The crystal lies 8 meV per atom above another structure of this formula, one built by analogy with a form of BaAl₂Si₂O₈, in space group P2_1/c."]}, "run_times": {"this_property": ["Our DFT code, r²SCAN single point (52 atoms, 12 k-points): 11 s on 16 vCPUs (AMD EPYC).", "Our DFT code, HSE06 single point (52 atoms, 8 k-points): 2.9 min on 32 vCPUs (AMD EPYC).", "Our DFT code, r²SCAN single point with band energies (52 atoms, 30 k-points, bands at 4 k-points): 19 s on 16 vCPUs (AMD EPYC).", "Our DFT code, r²SCAN DFPT Γ-point phonons, permittivity and Born charges with their ground state (52 atoms, 12 k-points, further k-points of its own for the field's response): 3.9 min on 16 vCPUs (AMD EPYC).", "pydefect, finite-size charge corrections, 13 runs: 2 to 3 s each on 4 vCPUs (Intel Xeon), summing to 28 s.", "Its runs, timed or not, include those on the perfect crystal, and the semilocal search for the defect's structures."]}}